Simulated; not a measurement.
{"material": "Ge/Zn₀.₈₁₂₅Mg₀.₁₈₇₅Se on Ge(110)", "family": "junctions between semiconductors of different families", "design": {"substrate": "Ge", "face": "110", "first": "Ge", "second": "Zn0.8125Mg0.1875Se"}, "junction": "Ge/Zn₀.₈₁₂₅Mg₀.₁₈₇₅Se on Ge(110)", "substrate": "Ge", "face": "110", "method": "VASP. Each layer is strained to the substrate's lattice and relaxed in r²SCAN+rVV10. Its band edges are HSE06's, plus the shift that spin–orbit coupling gives the valence edge in r²SCAN. A superlattice of the two, relaxed in r²SCAN, lines them up. An alloy's conduction edge is the centre of its lowest unfolded valley. Its valence edge comes from the centre of its cell's three top levels, split again by the standard three-band formula, with its parents' calculated splitting under this strain and the cell's own strength of spin–orbit coupling.", "check_against_measurements": {"summary": "Against 14 measured junctions between families, the barrier for holes missed by 0.38 eV on average and by up to 0.75. Ten have germanium or its tin alloy as one side, six of them from one laboratory, and all ten steps came out too large in size. Only two join a III–V to a II–VI, and both came out about 0.2 eV too small. The other two, with silicon and copper chloride, came out 0.6 eV too small, and silicon-rich layers were left out of these rules after that was seen. Ten were measured on (001), where the offset depends on the interface's make-up, and all were calculated on (110). Barriers for electrons missed by 0.34 on average, their changes were no better than predicting none, and the gaps weren't scored.", "properties": {"barrier for holes": {"bar": "missed, with values 0.38 eV off on average against a bar of 0.34, though its error in a change is 0.17 where predicting no change has 0.49", "least_change_taken_as_resolved": "0.65 eV"}}, "failed": {"barrier for electrons": "an error in a change of 0.34 eV, against a bar of 0.17 and 0.33 for predicting no change"}}, "limits": "The atoms are at rest and the interfaces abrupt. Each layer is taken as coherent and uniform, whether or not it could be grown so. This method's gaps are mostly too small, by up to about 0.3 eV in cubic III–V compounds, 0.5 in cubic II–VI ones and 0.9 in ZnO, so it can close a narrow gap that is really open. Real interfaces between families mix and dope each other, which is left out. Against the centre of the top levels in cells of 256 atoms, in r²SCAN without spin–orbit coupling, an alloy's valence edge was mostly within 0.04 eV, but up to 0.12 too low in alloys of very unlike anions, whose highest, partly localised level lay up to 0.18 above it. The small cell also mixes the valleys, so the conduction edge can lie 0.3 eV above the cell's lowest level, and is then uncertain by about 0.1.", "definition": "A barrier is the step in energy that a carrier meets in passing from the first layer into the second, as the mean of the superlattice's two interfaces. For electrons it is the second layer's conduction edge less the first's, and for holes the first layer's valence edge less the second's.", "barriers_eV": {"HSE06": {"electrons": 0.095, "holes": 1.702}, "HSE06 with spin–orbit coupling": {"electrons": 0.095, "holes": 1.687}}, "alignment_as_calculated": "of type I, with both carriers in the first layer, though its smaller barrier is near enough to zero for the method's error to change the type", "first_layer": {"material": "Ge", "cell": "four atoms", "unstrained_a_by_Vegards_law_A": 5.65, "mean_strain_in_plane_percent": 0.0, "strain_along_growth_axis_percent": -0.0, "mean_tensile_stress_in_plane_GPa": -0.1, "mean_bond_lengths_A": {"Ge–Ge": 2.447}, "band_gap_eV": {"HSE06": 0.812, "HSE06 with spin–orbit coupling": 0.716}, "HSE06_valleys_above_conduction_edge_eV": {"L": [-0.0, -0.0, 0.0, 0.0], "Γ": [0.09], "Δ": [0.24, 0.24, 0.24], "X": [0.44, 0.44, 0.44]}, "r2SCAN_splitting_of_top_two_valence_bands_eV": 0.0, "structure_before_relaxing": {"cell_A": [[3.995, 0.0, 0.0], [0.0, 5.65, 0.0], [0.0, 0.0, 3.995]], "symbols": ["Ge", "Ge", "Ge", "Ge"], "positions_A": [[0.0, 0.0, 0.999], [0.0, 1.412, 2.996], [1.998, 2.825, 2.996], [1.998, 4.238, 0.999]]}, "structure_after_relaxing": {"cell_A": [[3.995, 0.0, 0.0], [0.0, 5.65, 0.0], [0.0, 0.0, 3.995]], "symbols": ["Ge", "Ge", "Ge", "Ge"], "positions_A": [[0.0, 0.0, 0.999], [0.0, 1.412, 2.996], [1.998, 2.825, 2.996], [1.998, 4.238, 0.999]]}}, "second_layer": {"material": "Zn0.8125Mg0.1875Se", "cell": "one special quasirandom structure of 32 atoms", "unstrained_a_by_Vegards_law_A": 5.701, "mean_strain_in_plane_percent": -0.89, "strain_along_growth_axis_percent": 0.75, "mean_tensile_stress_in_plane_GPa": -1.0, "mean_bond_lengths_A": {"Mg–Se": 2.53, "Zn–Se": 2.445}, "band_gap_eV": {"HSE06": 2.609, "HSE06 with spin–orbit coupling": 2.498}, "HSE06_valleys_above_conduction_edge_eV": {"Γ": [0.0], "X": [1.22, 1.24, 1.17], "L": [1.29, 1.3, 1.17, 1.17], "Δ": [1.36, 1.37, 1.31]}, "splitting_of_top_two_valence_bands_from_its_parents_under_this_strain_eV": 0.059, "small_cells_own_highest_level_above_the_valence_edge_eV": -0.0, "structure_before_relaxing": {"cell_A": [[7.99, 0.0, 0.0], [0.0, 11.3, 0.0], [0.0, 0.0, 8.106]], "symbols": ["Zn", "Se", "Zn", "Se", "Zn", "Se", "Zn", "Se", "Zn", "Se", "Zn", "Se", "Zn", "Se", "Zn", "Se", "Zn", "Se", "Zn", "Se", "Mg", "Se", "Mg", "Se", "Zn", "Se", "Zn", "Se", "Mg", "Se", "Zn", "Se"], "positions_A": [[0.0, 0.0, 1.013], [0.0, 1.412, 3.04], [1.998, 2.825, 3.04], [1.998, 4.238, 1.013], [0.0, 0.0, 5.066], [0.0, 1.412, 7.093], [1.998, 2.825, 7.093], [1.998, 4.238, 5.066], [0.0, 5.65, 1.013], [0.0, 7.062, 3.04], [1.998, 8.475, 3.04], [1.998, 9.888, 1.013], [0.0, 5.65, 5.066], [0.0, 7.062, 7.093], [1.998, 8.475, 7.093], [1.998, 9.888, 5.066], [3.995, 0.0, 1.013], [3.995, 1.412, 3.04], [5.993, 2.825, 3.04], [5.993, 4.238, 1.013], [3.995, 0.0, 5.066], [3.995, 1.412, 7.093], [5.993, 2.825, 7.093], [5.993, 4.238, 5.066], [3.995, 5.65, 1.013], [3.995, 7.062, 3.04], [5.993, 8.475, 3.04], [5.993, 9.888, 1.013], [3.995, 5.65, 5.066], [3.995, 7.062, 7.093], [5.993, 8.475, 7.093], [5.993, 9.888, 5.066]]}, "structure_after_relaxing": {"cell_A": [[7.99, 0.0, 0.0], [0.0, 11.3, 0.0], [0.0, 0.0, 8.123]], "symbols": ["Zn", "Se", "Zn", "Se", "Zn", "Se", "Zn", "Se", "Zn", "Se", "Zn", "Se", "Zn", "Se", "Zn", "Se", "Zn", "Se", "Zn", "Se", "Mg", "Se", "Mg", "Se", "Zn", "Se", "Zn", "Se", "Mg", "Se", "Zn", "Se"], "positions_A": [[0.011, -0.008, 1.026], [-0.002, 1.384, 3.04], [1.97, 2.831, 3.021], [1.987, 4.246, 1.014], [0.013, -0.021, 5.065], [0.049, 1.333, 7.11], [1.971, 2.825, 7.132], [1.951, 4.174, 5.078], [0.011, 5.679, 1.025], [0.008, 7.054, 3.04], [1.972, 8.484, 3.024], [1.989, 9.878, 1.023], [0.021, 5.664, 5.064], [-0.0, 7.036, 7.111], [1.971, 8.479, 7.133], [1.947, 9.808, 5.073], [3.979, -0.003, 1.022], [3.994, 1.458, 2.982], [6.017, 2.834, 3.016], [5.992, 4.308, 1.075], [3.987, -0.006, 5.058], [3.946, 1.405, 7.159], [6.019, 2.846, 7.135], [6.052, 4.227, 5.017], [3.973, 5.688, 1.034], [3.988, 7.125, 2.996], [6.018, 8.483, 3.02], [5.998, 9.896, 1.017], [3.993, 5.678, 5.074], [3.994, 7.109, 7.171], [6.018, 8.482, 7.134], [6.047, 9.822, 5.076]]}}, "superlattice_before_relaxing": {"cell_A": [[7.99, 0.0, 0.0], [0.0, 11.3, 0.0], [0.0, 0.0, 32.226]], "symbols": ["Ge", "Ge", "Ge", "Ge", "Ge", "Ge", "Ge", "Ge", "Ge", "Ge", "Ge", "Ge", "Ge", "Ge", "Ge", "Ge", "Ge", "Ge", "Ge", "Ge", "Ge", "Ge", "Ge", "Ge", "Ge", "Ge", "Ge", "Ge", "Ge", "Ge", "Ge", "Ge", "Ge", "Ge", "Ge", "Ge", "Ge", "Ge", "Ge", "Ge", "Ge", "Ge", "Ge", "Ge", "Ge", "Ge", "Ge", "Ge", "Ge", "Ge", "Ge", "Ge", "Ge", "Ge", "Ge", "Ge", "Ge", "Ge", "Ge", "Ge", "Ge", "Ge", "Ge", "Ge", "Zn", "Se", "Zn", "Se", "Zn", "Se", "Zn", "Se", "Zn", "Se", "Zn", "Se", "Zn", "Se", "Zn", "Se", "Zn", "Se", "Zn", "Se", "Mg", "Se", "Mg", "Se", "Zn", "Se", "Zn", "Se", "Mg", "Se", "Zn", "Se", "Zn", "Se", "Zn", "Se", "Zn", "Se", "Zn", "Se", "Zn", "Se", "Zn", "Se", "Zn", "Se", "Zn", "Se", "Zn", "Se", "Zn", "Se", "Mg", "Se", "Mg", "Se", "Zn", "Se", "Zn", "Se", "Mg", "Se", "Zn", "Se"], "positions_A": [[7.99, 0.0, 0.999], [7.99, 1.412, 2.996], [1.998, 2.825, 2.996], [1.998, 4.238, 0.999], [7.99, 0.0, 4.994], [7.99, 1.412, 6.992], [1.998, 2.825, 6.992], [1.998, 4.238, 4.994], [7.99, 0.0, 8.989], [7.99, 1.412, 10.987], [1.998, 2.825, 10.987], [1.998, 4.238, 8.989], [7.99, 0.0, 12.984], [7.99, 1.412, 14.982], [1.998, 2.825, 14.982], [1.998, 4.238, 12.984], [7.99, 5.65, 0.999], [7.99, 7.062, 2.996], [1.998, 8.475, 2.996], [1.998, 9.888, 0.999], [7.99, 5.65, 4.994], [7.99, 7.062, 6.992], [1.998, 8.475, 6.992], [1.998, 9.888, 4.994], [7.99, 5.65, 8.989], [7.99, 7.062, 10.987], [1.998, 8.475, 10.987], [1.998, 9.888, 8.989], [7.99, 5.65, 12.984], [7.99, 7.062, 14.982], [1.998, 8.475, 14.982], [1.998, 9.888, 12.984], [3.995, 0.0, 0.999], [3.995, 1.412, 2.996], [5.993, 2.825, 2.996], [5.993, 4.238, 0.999], [3.995, 0.0, 4.994], [3.995, 1.412, 6.992], [5.993, 2.825, 6.992], [5.993, 4.238, 4.994], [3.995, 0.0, 8.989], [3.995, 1.412, 10.987], [5.993, 2.825, 10.987], [5.993, 4.238, 8.989], [3.995, 0.0, 12.984], [3.995, 1.412, 14.982], [5.993, 2.825, 14.982], [5.993, 4.238, 12.984], [3.995, 5.65, 0.999], [3.995, 7.062, 2.996], [5.993, 8.475, 2.996], [5.993, 9.888, 0.999], [3.995, 5.65, 4.994], [3.995, 7.062, 6.992], [5.993, 8.475, 6.992], [5.993, 9.888, 4.994], [3.995, 5.65, 8.989], [3.995, 7.062, 10.987], [5.993, 8.475, 10.987], [5.993, 9.888, 8.989], [3.995, 5.65, 12.984], [3.995, 7.062, 14.982], [5.993, 8.475, 14.982], [5.993, 9.888, 12.984], [0.011, 11.292, 17.006], [7.989, 1.384, 19.021], [1.97, 2.831, 19.002], [1.987, 4.246, 16.995], [0.013, 11.279, 21.046], [0.049, 1.333, 23.091], [1.971, 2.825, 23.113], [1.951, 4.174, 21.059], [0.011, 5.679, 17.006], [0.008, 7.054, 19.021], [1.972, 8.484, 19.005], [1.989, 9.878, 17.003], [0.021, 5.664, 21.044], [7.99, 7.036, 23.092], [1.971, 8.479, 23.114], [1.947, 9.808, 21.054], [3.979, 11.297, 17.003], [3.994, 1.458, 18.962], [6.017, 2.834, 18.997], [5.992, 4.308, 17.056], [3.987, 11.294, 21.038], [3.946, 1.405, 23.14], [6.019, 2.846, 23.115], [6.052, 4.227, 20.997], [3.973, 5.688, 17.014], [3.988, 7.125, 18.977], [6.018, 8.483, 19.001], [5.998, 9.896, 16.997], [3.993, 5.678, 21.055], [3.994, 7.109, 23.152], [6.018, 8.482, 23.115], [6.047, 9.822, 21.057], [0.011, 11.292, 25.129], [7.989, 1.384, 27.144], [1.97, 2.831, 27.125], [1.987, 4.246, 25.118], [0.013, 11.279, 29.169], [0.049, 1.333, 31.214], [1.971, 2.825, 31.236], [1.951, 4.174, 29.182], [0.011, 5.679, 25.129], [0.008, 7.054, 27.144], [1.972, 8.484, 27.128], [1.989, 9.878, 25.126], [0.021, 5.664, 29.167], [7.99, 7.036, 31.215], [1.971, 8.479, 31.237], [1.947, 9.808, 29.177], [3.979, 11.297, 25.126], [3.994, 1.458, 27.085], [6.017, 2.834, 27.12], [5.992, 4.308, 25.179], [3.987, 11.294, 29.161], [3.946, 1.405, 31.263], [6.019, 2.846, 31.238], [6.052, 4.227, 29.12], [3.973, 5.688, 25.137], [3.988, 7.125, 27.099], [6.018, 8.483, 27.124], [5.998, 9.896, 25.12], [3.993, 5.678, 29.177], [3.994, 7.109, 31.275], [6.018, 8.482, 31.237], [6.047, 9.822, 29.18]]}, "superlattice_after_relaxing": {"cell_A": [[7.99, 0.0, 0.0], [0.0, 11.3, 0.0], [0.0, 0.0, 32.226]], "symbols": ["Ge", "Ge", "Ge", "Ge", "Ge", "Ge", "Ge", "Ge", "Ge", "Ge", "Ge", "Ge", "Ge", "Ge", "Ge", "Ge", "Ge", "Ge", "Ge", "Ge", "Ge", "Ge", "Ge", "Ge", "Ge", "Ge", "Ge", "Ge", "Ge", "Ge", "Ge", "Ge", "Ge", "Ge", "Ge", "Ge", "Ge", "Ge", "Ge", "Ge", "Ge", "Ge", "Ge", "Ge", "Ge", "Ge", "Ge", "Ge", "Ge", "Ge", "Ge", "Ge", "Ge", "Ge", "Ge", "Ge", "Ge", "Ge", "Ge", "Ge", "Ge", "Ge", "Ge", "Ge", "Zn", "Se", "Zn", "Se", "Zn", "Se", "Zn", "Se", "Zn", "Se", "Zn", "Se", "Zn", "Se", "Zn", "Se", "Zn", "Se", "Zn", "Se", "Mg", "Se", "Mg", "Se", "Zn", "Se", "Zn", "Se", "Mg", "Se", "Zn", "Se", "Zn", "Se", "Zn", "Se", "Zn", "Se", "Zn", "Se", "Zn", "Se", "Zn", "Se", "Zn", "Se", "Zn", "Se", "Zn", "Se", "Zn", "Se", "Mg", "Se", "Mg", "Se", "Zn", "Se", "Zn", "Se", "Mg", "Se", "Zn", "Se"], "positions_A": [[7.996, 0.021, 1.121], [7.982, 1.606, 2.996], [1.996, 3.005, 3.004], [1.986, 4.308, 0.938], [7.981, 0.167, 4.99], [7.984, 1.576, 6.994], [1.992, 2.987, 7.015], [1.994, 4.394, 5.015], [7.987, 0.161, 8.99], [7.988, 1.57, 10.987], [1.995, 2.983, 11.014], [1.993, 4.399, 9.014], [7.99, 0.179, 12.994], [7.991, 1.469, 15.065], [2.001, 2.86, 14.903], [1.998, 4.419, 13.008], [7.98, 5.7, 1.122], [7.99, 7.256, 3.01], [1.994, 8.658, 3.039], [1.988, 9.918, 0.955], [7.984, 5.805, 4.991], [7.987, 7.223, 6.99], [1.992, 8.639, 7.018], [1.992, 10.062, 5.029], [7.988, 5.813, 8.99], [7.989, 7.221, 10.988], [1.995, 8.634, 11.016], [1.993, 10.048, 9.017], [7.99, 5.831, 12.993], [7.993, 7.119, 15.067], [2.001, 8.511, 14.901], [1.998, 10.069, 13.006], [3.985, 0.012, 1.13], [3.996, 1.594, 3.005], [5.985, 3.022, 3.009], [5.989, 4.316, 0.941], [3.993, 0.167, 5.0], [3.992, 1.578, 6.998], [5.989, 2.988, 7.025], [5.987, 4.391, 5.027], [3.992, 0.16, 8.99], [3.994, 1.572, 10.983], [5.992, 2.984, 11.013], [5.99, 4.402, 9.018], [3.995, 0.179, 12.984], [3.998, 1.462, 15.055], [5.993, 2.86, 14.892], [5.992, 4.42, 13.002], [3.991, 5.695, 1.136], [3.983, 7.247, 3.022], [5.985, 8.654, 3.013], [5.997, 9.937, 0.933], [3.992, 5.806, 5.003], [3.99, 7.226, 6.996], [5.989, 8.636, 7.013], [5.987, 10.05, 5.017], [3.991, 5.812, 8.991], [3.993, 7.223, 10.984], [5.992, 8.634, 11.014], [5.99, 10.048, 9.013], [3.995, 5.831, 12.984], [3.996, 7.112, 15.056], [5.993, 8.511, 14.906], [5.992, 10.068, 13.009], [0.004, 11.286, 16.942], [7.994, 1.222, 19.067], [1.973, 2.657, 19.021], [1.997, 4.145, 17.04], [0.019, 11.117, 21.071], [0.05, 1.185, 23.097], [1.974, 2.669, 23.097], [1.951, 4.028, 21.055], [0.007, 5.63, 16.937], [0.007, 6.887, 19.047], [1.974, 8.311, 19.001], [1.996, 9.805, 17.029], [0.018, 5.512, 21.06], [7.992, 6.884, 23.097], [1.976, 8.319, 23.095], [1.954, 9.651, 21.04], [3.996, 11.286, 16.933], [3.998, 1.301, 19.008], [6.023, 2.655, 18.973], [6.001, 4.15, 17.012], [3.99, 11.133, 21.065], [3.949, 1.254, 23.144], [6.017, 2.688, 23.065], [6.046, 4.08, 20.956], [3.995, 5.63, 16.93], [3.996, 6.963, 18.99], [6.022, 8.312, 19.016], [6.0, 9.803, 17.037], [3.987, 5.524, 21.057], [3.998, 6.951, 23.147], [6.018, 8.325, 23.1], [6.049, 9.671, 21.053], [0.017, 11.136, 25.124], [7.993, 1.229, 27.134], [1.976, 2.675, 27.081], [1.992, 4.092, 25.09], [0.023, 11.087, 29.134], [0.08, 1.22, 31.162], [1.967, 2.829, 31.28], [1.954, 4.019, 29.121], [0.015, 5.517, 25.123], [0.008, 6.897, 27.131], [1.977, 8.319, 27.078], [1.995, 9.724, 25.096], [0.024, 5.495, 29.148], [7.99, 6.942, 31.178], [1.967, 8.455, 31.284], [1.956, 9.635, 29.119], [3.984, 11.142, 25.124], [3.998, 1.298, 27.086], [6.019, 2.676, 27.067], [5.998, 4.142, 25.128], [3.984, 11.117, 29.144], [3.92, 1.295, 31.233], [6.022, 2.721, 31.165], [6.042, 4.08, 29.049], [3.981, 5.524, 25.126], [3.994, 6.961, 27.089], [6.019, 8.326, 27.079], [6.002, 9.745, 25.093], [3.982, 5.522, 29.167], [3.996, 7.015, 31.255], [6.024, 8.461, 31.273], [6.045, 9.664, 29.121]]}, "run_times": ["r²SCAN+rVV10 relaxation of a strained layer in VASP, 2 runs (4 to 32 atoms): 65 to 2,383 s each on 16 vCPUs (AMD EPYC, Intel Xeon).", "r²SCAN and HSE06 levels of a strained layer in VASP, 2 runs (4 to 32 atoms): 246 to 1,964 s each on 16 vCPUs (AMD EPYC, Intel Xeon).", "r²SCAN levels of a strained layer, without and with spin–orbit coupling, in VASP, 2 runs (4 to 32 atoms): 62 to 420 s each on 16 vCPUs (AMD EPYC, Intel Xeon).", "r²SCAN relaxation of the superlattice in VASP (128 atoms): 5,417 s on 60 vCPUs (AMD EPYC)."]}